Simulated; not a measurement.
{"formula": "Sc3HfAl8", "space_group": "P3m1", "property": "Bader charges", "method": {"name": "r²SCAN, with Bader's analysis of the density", "program": "our DFT code", "known_error": "In our tests on over 100 crystals, our DFT code's and VASP's mean charges of an element differed by 0.01 e in the median, and by about 0.3 e at most, in perchlorates, where our DFT code's match a calculation with all the electrons."}, "notes": ["Sites are numbered by element in the order of the structure's list, and are given only where an element's atoms differ by 0.05 e or more.", "A Bader charge is not an oxidation state: in a salt it's usually smaller, and in an alloy it also counts how the atoms share the space.", "Our own script averages the atoms' charges, and gives any maximum of the density on a bond between two like atoms of a non-metal or metalloid to those atoms.", "Electrons between the atoms, as in an electride, count as an atom's unless the density has a maximum there.", "The values leave out spin–orbit coupling."], "caution": "The crystal's structure or ground state is in some doubt; see the notes after the results.", "structure": {"cell": {"a": 5.299, "c": 8.738}, "sites": [["Sc", "1a", 0, 0, 0], ["Sc", "1a", 0, 0, 0.3672], ["Sc", "1b", "1/3", "2/3", 0.5028], ["Hf", "1b", "1/3", "2/3", 0.8677], ["Al", "1c", "2/3", "1/3", 0.4346], ["Al", "1c", "2/3", "1/3", 0.9345], ["Al", "3d", 0.4957, 0.5043, 0.1819], ["Al", "3d", 0.8372, 0.1628, 0.6874]], "relaxed_in": "r²SCAN", "starting_structure": "a calculated one from the Alexandria database"}, "values": {"mean_charges_e": {"Sc": 1.37, "Hf": 0.86, "Al": -0.62}, "charges_of_unlike_sites_e": {"Al1": -0.56, "Al2": -0.37, "Al3": -0.7, "Al4": -0.64}, "mean_basin_volumes_Å3": {"Sc": 12.5, "Hf": 18.9, "Al": 19.5}}, "ground_state": {"method": "r²SCAN", "program": "our DFT code", "energy_above_hull_meV_per_atom": 12, "magnetic_order": "none"}, "notes_on_the_results": {"notes": ["The remaining notes are on the crystal's structure and ground state.", "Another structure of this formula, one from Alexandria in space group R3m, lies 9 meV per atom below the crystal."]}, "run_times": {"this_property": ["Our DFT code, r²SCAN single point with Bader charges (12 atoms, 450 k-points): 44 s on 4 vCPUs (Intel Xeon)."]}}